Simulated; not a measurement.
{"formula": "Dy2Zn(SO4)2(TeO3)2", "space_group": "P-1", "property": "effective masses", "method": {"name": "r²SCAN without spin–orbit coupling or phonons, as the bare bands' conductivity masses, averaged over each edge's carriers at 300 K", "program": "Our DFT code and BoltzTraP2 26.3.1"}, "notes": ["A carrier's mass is the harmonic mean over directions.", "The distance to the next band is the least at one k-point, among the states within 0.1 eV of the edge.", "Spin–orbit coupling on its heavy atoms can change the masses markedly.", "Real 4f levels, which are left out, can lie within the gap, and then take the place of a band edge.", "Coordinates of k are in the reciprocal axes of the conventional cell.", "The remaining notes are on the crystal's structure and ground state.", "Dy is calculated as trivalent, with its 4f electrons held in the core, so their moment and levels are left out. Its PAW file is pslibrary's, regenerated with an added f projector that was set by agreement with VASP.", "The gap in r²SCAN is usually too narrow, but the 4f levels that are left out, above all Pr's and Tb's, can really lie inside a wide gap, and make the real one narrower still.", "The ground state's values with spin–orbit coupling are our DFT code's without it, plus the changes that VASP finds in r²SCAN, since our DFT code can't add it with our PAW files that hold 4f electrons in the core."], "caution": "Some of these results are doubtful; see the notes after them.", "values": {"electron_mass_mₑ": 2.7, "electron_masses_by_direction_mₑ": {"at 5° from [11−1]": 1.2, "at 24° from [1−11]": 4.5, "at 4° from [1−1−1]": 14}, "electron_density_of_states_mass_mₑ": 3.5, "effective_density_of_conduction_states_at_300_K_per_cm3": 1.7e+20, "conduction_bottom_at": "zone-boundary point k = (0.5, −0.5, 0)", "distance_to_the_next_conduction_band_eV": 0.3, "hole_mass_mₑ": 5.2, "hole_masses_by_direction_mₑ": {"at 3° from a": 1.9, "at 15° from c": 38, "at 2° from the normal to the ac plane": 47}, "hole_density_of_states_mass_mₑ": 7.1, "effective_density_of_valence_states_at_300_K_per_cm3": 4.7e+20, "valence_top_at": "zone-boundary point k = (0, 0, 0.5)", "distance_to_the_next_valence_band_eV": 0.37}, "structure": {"cell": {"a": 5.246, "b": 7.798, "c": 8.077, "alpha": 64.27, "beta": 73.23, "gamma": 85.52}, "sites": [["Dy", "2i", 0.0782, 0.2515, 0.5175], ["Zn", "1a", 0, 0, 0], ["Te", "2i", 0.4843, 0.7264, 0.1616], ["S", "2i", 0.2394, 0.7534, 0.7491], ["O", "2i", 0.1079, 0.5911, 0.7524], ["O", "2i", 0.1323, 0.7705, 0.9302], ["O", "2i", 0.1784, 0.924, 0.587], ["O", "2i", 0.2491, 0.5601, 0.395], ["O", "2i", 0.2489, 0.9231, 0.1676], ["O", "2i", 0.2789, 0.1937, 0.7473], ["O", "2i", 0.4708, 0.2675, 0.2861]], "relaxed_in": "r²SCAN", "starting_structure": "a calculated one from the Materials Project"}, "ground_state": {"method": "r²SCAN", "program": "our DFT code", "energy_above_hull_meV_per_atom": 0, "magnetic_order_without_4f_moments": "none"}, "notes_on_the_results": {"on_the_method": {"known_error": "We have no test on bands as narrow as its holes', whose masses depend strongly on the functional, and whose real carriers often hop as small polarons."}}, "run_times": {"this_property": ["Our DFT code, r²SCAN single point with band energies, 5 runs (21 atoms, 45 k-points): from 12 s (bands at 101 k-points) to 34 s (bands at 307 k-points) on 16 vCPUs (AMD EPYC), summing to 1.8 min.", "BoltzTraP2, band interpolation and Boltzmann transport (21 atoms, 5 bands, 634 irreducible k-points): 9 s on 4 vCPUs (Intel Xeon).", "Together these used 30 vCPU-minutes."]}}